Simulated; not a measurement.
{"formula": "Rb6O2Se", "space_group": "P31m", "property": "effective masses", "method": {"name": "r²SCAN+rVV10 without spin–orbit coupling or phonons, as the bare bands' conductivity masses, averaged over each edge's carriers at 300 K", "program": "The DFT code and BoltzTraP2 26.3.1", "known_error": "We have no test on bands as narrow as its holes', whose masses depend strongly on the functional, and whose real carriers often hop as small polarons, while in our tests the electrons' masses of 12 semiconductors were 8% off HSE06's."}, "notes": ["A carrier's mass is the harmonic mean over directions.", "The distance to the next band is the least at one k-point, among the states within 0.1 eV of the edge.", "A density-of-states mass gives the effective density of states at 300 K, and can lie under the conductivity mass where a band isn't parabolic.", "The remaining notes are on the crystal's structure and ground state.", "The gap in r²SCAN+rVV10 is typically 20 to 30% too narrow, by our tests."], "caution": "The crystal's structure or ground state is in some doubt; see the notes after the results.", "structure": {"cell": {"a": 7.327, "c": 5.838}, "sites": [["Rb", "3c", 0.2962, 0, 0], ["Rb", "3c", 0.5453, 0, 0.4549], ["O", "2b", "1/3", "2/3", 0.1616], ["Se", "1a", 0, 0, 0.5098]], "relaxed_in": "r²SCAN+rVV10", "starting_structure": "a calculated one, made by putting other elements into a structure from the Materials Project or the Crystallography Open Database and relaxing it with the learned potential PET-OMat"}, "values": {"electron_mass_mₑ": 0.36, "electron_masses_by_direction_mₑ": {"in the ab plane": 0.37, "along c": 0.35}, "electron_density_of_states_mass_mₑ": 0.35, "effective_density_of_conduction_states_at_300_K_per_cm3": 5.2e+18, "conduction_bottom_at": "Γ", "distance_to_the_next_conduction_band_eV": 2.19, "hole_mass_mₑ": 18, "hole_masses_by_direction_mₑ": {"in the ab plane": 18, "along c": 19}, "hole_density_of_states_mass_mₑ": 9.8, "effective_density_of_valence_states_at_300_K_per_cm3": 7.7e+20, "valence_top_at": "A", "distance_to_the_next_valence_band_eV": 0.0}, "ground_state": {"method": "r²SCAN+rVV10", "program": "dft", "energy_above_hull_meV_per_atom": 33, "magnetic_order": "none"}, "notes_on_the_results": {"notes": ["The remaining notes are on the crystal's structure and ground state.", "The crystal's relaxation moved far from the starting structure."]}, "run_times": {"this_property": ["r²SCAN+rVV10 single point with band energies, 3 runs (9 atoms, 4×4×4 k-mesh): from 8 s (bands at 3 k-points) to 13 s (bands at 37 k-points) on 4 vCPUs (AMD EPYC), summing to 33 s.", "r²SCAN+rVV10 single point with band energies, 3 runs (9 atoms, 4×4×4 k-mesh): from 8 s (bands at 85 k-points) to 10 s (bands at 320 k-points) on 16 vCPUs, summing to 26 s.", "BoltzTraP2, band interpolation and Boltzmann transport (9 atoms, 7 bands, 122 irreducible k-points): 11 s on 4 vCPUs (Intel Xeon).", "Together these used 9.9 vCPU-minutes."]}}